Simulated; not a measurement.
{"formula": "AgSnO(PO4)", "space_group": "C2/c", "property": "point defect", "of": {"defect": "Sb on Sn's site"}, "method": {"name": "DD-RSH-CAM supercell at one k-point, with the atoms held where r²SCAN left them after a search in PBEsol, and corrected for its size", "program": "VASP 6.6.1, with our DFT code for the band gap and the permittivities, and pydefect 0.10.1 for the correction", "known_error": "Seventeen donors' levels were 0.19 eV from measured ones on average, but the six deeper than 0.1 eV were 0.4 off and the worst 1.7."}, "notes": ["Charges from +1 to −1 were calculated, in a supercell of 80 atoms whose images lie 10.3 Å apart. There, at one mean-value k-point, away from Γ, VASP relaxed eleven defect structures with PBEsol, and then, with r²SCAN, the best at each charge that the defect held. A relaxation stops, often at its first step in the second functional, once it is predicted to gain under 4 meV more in the first or 8 meV in the second, and that gain is counted. One that runs out of steps may have up to 50 meV left. The size correction (after Kumagai and Oba) uses a static permittivity of 8.1 to 11.5 by axis.", "VASP then ran DD-RSH-CAM on four of the defect's structures and on the perfect cell, with the atoms held. Those are the states that were stable in r²SCAN or might become so, and the hybrid hasn't tested any other charge. The valence-band top is the perfect cell's highest level, moved by r²SCAN's step from its k-point to the true top, and the gap of 5.1 eV is DD-RSH-CAM's by our DFT code. These values leave out spin–orbit coupling, which narrows the ground state's gap by 0.06 eV. DD-RSH-CAM's share of exact exchange falls from 100% at short range to 29% at long range, which is the inverse of the crystal's electronic permittivity, and is half way between at 0.3 Å.", "Only the nearest neighbours are listed, so longer bonds may be left out.", "In our tests on nine oxides of Zn, Cd or main-group metals, DD-RSH-CAM's gap was always wider than the measured one, by 0.7 eV on average. So this gap may be too wide, and levels may lie nearer one edge or both than is given.", "The remaining notes are on the crystal's structure and ground state.", "r²SCAN puts Cu's and Ag's filled d levels too high, so such a compound's gap is typically 0.8 to 1.5 eV too narrow, and can close."], "caution": "Some of these results are doubtful; see the notes after them.", "structure": {"cell": {"a": 6.944, "b": 8.795, "c": 7.253, "beta": 116.1}, "sites": [["Ag", "4e", 0, 0.3363, 0.25], ["Sn", "4a", 0, 0, 0], ["P", "4e", 0, 0.6818, 0.25], ["O", "4e", 0, 0.0827, 0.25], ["O", "8f", 0.0905, 0.2173, 0.6317], ["O", "8f", 0.1779, 0.4233, 0.9006]], "relaxed_in": "r²SCAN", "starting_structure": "a calculated one from the Alexandria database"}, "values": {"host_band_gap_eV": 5.1, "stable_charges": [1, -1], "transition_levels": [{"charges": "+1/-1", "above_valence_band_eV": 4.09, "below_conduction_band_eV": 1.01}]}, "ground_state": {"method": "r²SCAN", "program": "our DFT code", "energy_above_hull_meV_per_atom": 30, "magnetic_order": "none"}, "notes_on_the_results": {"notes": ["As the Fermi level rises through the gap, the defect's charge goes from +1 to −1. (+1/−1) lies 4.09 eV above the valence-band top and 1.01 eV below the conduction-band bottom. It takes more than one electron at once (negative U), and there the charge 0 lies 0.18 eV higher.", "Counting from the valence-band top, the study from r²SCAN's energies, in HSE06's gap of 3.2 eV, has (+1/0) at 2.09 eV; (0/−1) unsettled at 2.72 eV. That puts (+1/0) 1.11 eV below HSE06's conduction-band bottom. That study's energy at a charge of 0 isn't plain r²SCAN's, whose self-interaction tends to spread a carrier. The trapped electron's energy is taken from its orbital, as calculated in the same structure without that carrier. Not all of that study's levels are settled.", "At a charge of +1, it has 6 O at 1.89 to 2.06 Å, where Sn had 6 O at 1.95 to 2.13 Å. At a charge of −1, it has 6 O at 2.08 to 2.46 Å, where Sn had 6 O at 1.95 to 2.13 Å.", "With self-interaction taken out, the study in r²SCAN traps an electron 1.11 eV from the conduction-band bottom, at a charge of 0. Methods can differ by half an eV or more on such a carrier, even on one structure."]}, "run_times": {"this_property": ["Our DFT code, r²SCAN DFPT permittivity and Born charges with their ground state (16 atoms, 84 k-points, further k-points of its own for the field's response): 51 s on 16 vCPUs (AMD EPYC).", "Our DFT code, RPA@r²SCAN dielectric matrix at one q-point with its ground state (16 atoms, 3 k-points, 830 empty bands, 150 eV screening cutoff): 16 s on 16 vCPUs (Intel Xeon).", "Our DFT code, DD-RSH-CAM single point (16 atoms, 48 k-points): 81 s on 16 vCPUs (Intel Xeon).", "Our DFT code, DD-RSH-CAM's screened stand-in single point with band energies (16 atoms, 48 k-points, bands at 2 k-points): 1.7 min on 16 vCPUs (Intel Xeon).", "Our DFT code, r²SCAN single point (16 atoms, 48 k-points): 16 s on 4 vCPUs (Intel Xeon).", "Our DFT code, HSE06 single point with band energies (16 atoms, 48 k-points, bands at 2 k-points): 29 s on 16 vCPUs (AMD EPYC).", "Our DFT code, r²SCAN single point with band energies (16 atoms, 100 k-points, bands at 4 k-points): 20 s on 4 vCPUs (Intel Xeon).", "Our DFT code, r²SCAN DFPT Γ-point phonons, permittivity and Born charges with their ground state (16 atoms, 84 k-points, further k-points of its own for the field's response): 1.9 min on 16 vCPUs (Intel Xeon).", "pydefect, finite-size charge corrections, 16 runs: 2 to 3 s each on 4 vCPUs, summing to 41 s.", "Its runs, timed or not, include those on the perfect crystal, and the semilocal search for the defect's structures."]}}